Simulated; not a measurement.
{"formula": "CeMgInBr6", "space_group": "P-31c", "property": "orbital make-up of the electronic states", "method": {"name": "r²SCAN+U (U = 1 eV on Ce), with Löwdin's projections of the states", "program": "dft", "known_error": "We haven't tested it with a U on an f shell, and without a U another choice of orbitals often changes a share by 10 to 60% of itself, and typically moves a centre by 0.1 eV, or by 0.3 for an early metal's d and 0.7 for a metal's p."}, "notes": ["The DFT code projects the states on free atoms' orbitals, made orthogonal by Löwdin's method, and our own script averages over energy, so counts and shares are approximate.", "A shell's centre is the mean energy of the middle 80% of its filled states, over all its element's atoms, and its marks are the means around their 10% and 90% points. Its count includes its share of the bonds, so a formally empty shell has one too.", "Energies are from the valence-band top, and states are counted down to −12 eV, or −17 for Ce 5d, In 5s, In 5p and Br 4p. A shell may have gaps between its marks, so its centre is a mean and needn't be a level. Weight in a distant band can pull a mark far out, and the centre too.", "The U lowers the filled states of the shell that it acts on and raises the empty ones, so these figures depend on its size.", "The shares of the highest filled and the lowest empty state are means over any states that are degenerate with them. Those within 0.3 eV can differ, since a flatter band nearby can outweigh that state.", "The rest of the states lies in shells that aren't named, such as most elements' outer s, or in no orbital, as between the atoms. Most metals' empty p shells aren't projected on, so their neighbours' counts and shares take in part of that weight.", "The d shell of Ce is wide enough to take in part of the neighbours' states, so its weight in the filled states can be too high.", "These states are calculated without spin–orbit coupling, which would split Br 4p, Ce 4f and In 5p.", "The remaining notes are on the crystal's structure and ground state.", "In our tests on UO₂, CeO₂ and CeF₃, the gap in r²SCAN+U was about 1 to 3 eV too narrow (against the measured gaps in Chen and Kaltsoyannis, J. Phys. Chem. C 126, 11426, 2022; Lukens et al., Chemical Science, 2023; and Itoh et al., Journal of Luminescence, 2009).", "r²SCAN+U can choose the wrong magnetic order, or give one to a crystal that really has none."], "caution": "The crystal's structure or ground state is in some doubt; see the notes after the results.", "structure": {"cell": {"a": 7.287, "c": 14.1}, "sites": [["Ce", "2c", "1/3", "2/3", 0.25], ["Mg", "2d", "2/3", "1/3", 0.25], ["In", "2b", 0, 0, 0], ["Br", "12i", 0.024, 0.3787, 0.6371]], "relaxed_in": "r²SCAN+U (U = 1 eV on Ce)", "starting_structure": "a calculated one from the Alexandria database"}, "values": {"filled_shells": {"Ce 5d": {"electrons_per_atom": 1.6, "centre_eV": null, "lower_mark_eV": null, "upper_mark_eV": -1.8}, "Ce 4f": {"electrons_per_atom": 1.2, "centre_eV": -0.17, "lower_mark_eV": -1.7, "upper_mark_eV": 0.0}, "In 5s": {"electrons_per_atom": 2.0, "centre_eV": -2.31, "lower_mark_eV": -4.5, "upper_mark_eV": -0.4}, "In 5p": {"electrons_per_atom": 0.7, "centre_eV": null, "lower_mark_eV": null, "upper_mark_eV": -2.0}, "Br 4p": {"electrons_per_atom": 5.5, "centre_eV": -2.41, "lower_mark_eV": -3.7, "upper_mark_eV": -1.6}}, "shares_within_0.3_eV_of_the_valence_band_top_percent": {"Ce 4f": 95, "Br 4p": 3, "In 5s": 2}, "shares_within_0.3_eV_of_the_conduction_band_bottom_percent": {"Ce 4f": 96, "Br 4p": 3, "the rest": 1}, "shares_of_the_highest_filled_state_percent": {"Ce 4f": 84, "Br 4p": 9, "In 5s": 7}, "shares_of_the_lowest_empty_state_percent": {"Ce 4f": 97, "Br 4p": 2, "Ce 5d": 1, "the rest": 1}, "other_spins_edge_below_the_valence_band_top_eV": 0.15, "other_spins_edge_above_the_conduction_band_bottom_eV": 0.85, "top_and_bottom_have_opposite_spins": false}, "ground_state": {"method": "r²SCAN+U", "program": "dft", "energy_above_hull_meV_per_atom": 42, "magnetic_order": "ferromagnetic", "kind_of_order_is_decided_in_this_method": false}, "notes_on_the_results": {"notes": ["Part of Ce 5d lies far down, among the s bands, which pull its lower mark down to −14.1 eV, and can pull its centre too, which comes out at −3.95 eV, so neither is given as a value.", "Part of In 5p lies far down, among the s bands, which pull its lower mark down to −14.5 eV, and can pull its centre too, which comes out at −4.59 eV, so neither is given as a value.", "The remaining notes are on the crystal's structure and ground state.", "The magnetic order is undecided, since the lowest states are too close to rank with confidence. The spins lie 7.3 Å or more apart and hardly couple, so they would be paramagnetic at all but the lowest temperatures.", "The electrons with a U may settle in several states, and this is the lowest that a search found in this cell."]}, "run_times": {"this_property": ["r²SCAN+U single point with density of states (18 atoms, 48 k-points, 324-point k-mesh for the density of states, spin-polarised): 1.8 min on 16 vCPUs (Intel Xeon)."]}}